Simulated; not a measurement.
{"formula": "Sc2AgSi3", "space_group": "Fmmm", "property": "Bader charges", "method": {"name": "r²SCAN, with Bader's analysis of the density", "program": "our DFT code", "known_error": "In our tests on over 100 crystals, our DFT code's and VASP's mean charges of an element differed by 0.01 e in the median, and by about 0.3 e at most, in perchlorates, where our DFT code's match a calculation with all the electrons."}, "notes": ["A Bader charge is not an oxidation state: in a salt it's usually smaller, and in an alloy it also counts how the atoms share the space.", "Our own script averages the atoms' charges, and gives any maximum of the density on a bond between two like atoms of a non-metal or metalloid to those atoms.", "Electrons between the atoms, as in an electride, count as an atom's unless the density has a maximum there."], "values": {"mean_charges_e": {"Sc": 1.55, "Ag": -1.11, "Si": -0.66}, "mean_basin_volumes_Å3": {"Sc": 11.7, "Ag": 22.2, "Si": 20.0}}, "structure": {"cell": {"a": 7.486, "b": 8.08, "c": 13.986}, "sites": [["Sc", "8f", 0.25, 0.25, 0.25], ["Sc", "8g", 0.2406, 0, 0], ["Ag", "8i", 0, 0, 0.334], ["Si", "8i", 0, 0, 0.1638], ["Si", "16m", 0, 0.2464, 0.0818]], "relaxed_in": "r²SCAN", "starting_structure": "a calculated one from the Alexandria database"}, "ground_state": {"method": "r²SCAN", "program": "our DFT code", "energy_above_hull_meV_per_atom": 96, "magnetic_order": "none"}, "run_times": {"this_property": ["Our DFT code, r²SCAN single point with Bader charges (12 atoms, 432 k-points): 6 s on 16 vCPUs (AMD EPYC)."]}}